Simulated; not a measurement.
{"material": "amorphous Nb₀.₉In₀.₁O₂.₄ on 4H-SiC", "family": "amorphous insulators on GaN and silicon carbide", "design": {"channel": "4H-SiC", "host": "Nb", "guest": "In", "share": 0.1, "nitrogen": 0}, "what": "one periodic stack of amorphous Nb₀.₉In₀.₁O₂.₄ and 4H-SiC(0001), with two interfaces", "formula": "In3Nb25C120H24O79Si120", "method": "Quenched from the melt with the learned potential PET-MAD, and partly relaxed in r²SCAN with the channel's inner planes held. The barriers use this stack's line-up, HSE06 edges for the channel, and dielectric-dependent PBE0 edges for the vibrating glass. The channel is two mirrored halves, whose backs are capped with hydrogen and face each other across a gap.", "check_against_measurements": {"summary": "Barriers for holes were compared with 18 photoemission values from three groups, mostly of simple oxides on GaN. A change of insulator within one group's values was 0.63 eV off, against 1.03 eV for predicting no change, but among the metal oxides alone it was hardly better than predicting no change. Barriers for electrons failed the same check (1.6 eV off, no better than no change), and oxynitrides, the interface's own dipole and the other properties are unchecked.", "properties": {"barrier for holes": {"bar": "missed, with an error in a change of 0.63 eV, where 0.5 was allowed and predicting no change gives 1.03", "least_change_taken_as_resolved": "0.65 eV"}}, "failed": {"barrier for electrons": "an error in a change of 1.63 eV, against a bar of 0.50 and 1.60 for predicting no change"}}, "known_limit": "Against 12 measured cases on GaN and SiC, ten of this method's conduction edges were within about 0.8 eV, as often high as low. MgO's was about 3 eV too low, and that of an oxide of Al and Ti 1.5 eV too high. So a change in the barrier for electrons between insulators was no better than predicting none.", "caveats": ["By our own rule, a cell is partly crystallised if its cations' strongest Bragg peak is over half a perfect crystal's. Glassy ones have 0.15 to 0.4 of it, and some lie between.", "The hybrid's gaps of these glasses can miss those of real films by about 2 eV either way. Silica's is 9.9 eV against a measured 8.9 (Afanas'ev and Stesmans, 2000), and MgO's barriers on GaN are 2.3 eV for holes and 0.1 for electrons, against a measured 1.2 and 2.8 (Supardan and colleagues, 2019)."], "quench_ps": 13.8, "partly_crystallised": false, "strongest_bragg_peak_of_the_cations": 0.32, "barriers_ev": {"electrons": 0.065, "holes": 2.029}, "r2scan_gap_at_one_k_point_ev": 0.005, "largest_force_left_ev_angstrom": 0.639, "structure_from_learned_potential": {"lattice_angstrom": [[9.228, 5.328, 0.0], [-9.228, 5.328, 0.0], [0.0, 0.0, 52.434]], "sites_fractional": [["Si", 0.9949, 0.4998, 0.5229], ["Si", 0.1675, 0.8322, 0.5238], ["Si", 0.0008, 0.9975, 0.5224], ["Si", 0.1661, 0.3335, 0.5232], ["Si", 0.3257, 0.6599, 0.5249], ["Si", 0.3364, 0.1665, 0.5228], ["Si", 0.4953, 0.501, 0.523], ["Si", 0.6693, 0.8376, 0.5239], ["Si", 0.5008, 0.0023, 0.5233], ["Si", 0.6684, 0.3366, 0.5218], ["Si", 0.8327, 0.668, 0.5217], ["Si", 0.831, 0.1682, 0.5218], ["C", 0.1644, 0.6648, 0.5113], ["C", 0.3334, 0.9989, 0.5107], ["C", 0.1676, 0.1667, 0.5114], ["C", 0.3302, 0.4997, 0.5104], ["C", 0.4975, 0.831, 0.5127], ["C", 0.5005, 0.3362, 0.5108], ["C", 0.6645, 0.6685, 0.5112], ["C", 0.8342, 0.0015, 0.5106], ["C", 0.6651, 0.1678, 0.5099], ["C", 0.8325, 0.5022, 0.5097], ["C", 0.0015, 0.8325, 0.5101], ["C", 0.9995, 0.3344, 0.511], ["Si", 0.1665, 0.6663, 0.4752], ["Si", 0.3332, 0.9995, 0.475], ["Si", 0.1669, 0.1667, 0.4751], ["Si", 0.3326, 0.5003, 0.4749], ["Si", 0.4991, 0.8324, 0.4757], ["Si", 0.4999, 0.3339, 0.4748], ["Si", 0.6659, 0.6672, 0.475], ["Si", 0.8333, 1.0, 0.4748], ["Si", 0.666, 0.1666, 0.4745], ["Si", 0.8335, 0.5006, 0.4743], ["Si", 0.0007, 0.8331, 0.4747], ["Si", 0.0003, 0.3339, 0.4749], ["C", 0.1667, 0.5, 0.4627], ["C", 0.3333, 0.8333, 0.4627], ["C", 0.1667, 1.0, 0.4627], ["C", 0.3333, 0.3333, 0.4627], ["C", 0.5, 0.6667, 0.4627], ["C", 0.5, 0.1667, 0.4627], ["C", 0.6667, 0.5, 0.4627], ["C", 0.8333, 0.8333, 0.4627], ["C", 0.6667, 1.0, 0.4627], ["C", 0.8333, 0.3333, 0.4627], ["C", 0.0, 0.6667, 0.4627], ["C", 0.0, 0.1667, 0.4627], ["Si", 0.1667, 0.5, 0.4266], ["Si", 0.3333, 0.8333, 0.4266], ["Si", 0.1667, 1.0, 0.4266], ["Si", 0.3333, 0.3333, 0.4266], ["Si", 0.5, 0.6667, 0.4266], ["Si", 0.5, 0.1667, 0.4266], ["Si", 0.6667, 0.5, 0.4266], ["Si", 0.8333, 0.8333, 0.4266], ["Si", 0.6667, 1.0, 0.4266], ["Si", 0.8333, 0.3333, 0.4266], ["Si", 0.0, 0.6667, 0.4266], ["Si", 0.0, 0.1667, 0.4266], ["C", 0.1667, 0.6667, 0.4146], ["C", 0.3333, 0.0, 0.4146], ["C", 0.1667, 0.1667, 0.4146], ["C", 0.3333, 0.5, 0.4146], ["C", 0.5, 0.8333, 0.4146], ["C", 0.5, 0.3333, 0.4146], ["C", 0.6667, 0.6667, 0.4146], ["C", 0.8333, 0.0, 0.4146], ["C", 0.6667, 0.1667, 0.4146], ["C", 0.8333, 0.5, 0.4146], ["C", 0.0, 0.8333, 0.4146], ["C", 0.0, 0.3333, 0.4146], ["Si", 0.1667, 0.6667, 0.3786], ["Si", 0.3333, 0.0, 0.3786], ["Si", 0.1667, 0.1667, 0.3786], ["Si", 0.3333, 0.5, 0.3786], ["Si", 0.5, 0.8333, 0.3786], ["Si", 0.5, 0.3333, 0.3786], ["Si", 0.6667, 0.6667, 0.3786], ["Si", 0.8333, 0.0, 0.3786], ["Si", 0.6667, 0.1667, 0.3786], ["Si", 0.8333, 0.5, 0.3786], ["Si", 0.0, 0.8333, 0.3786], ["Si", 0.0, 0.3333, 0.3786], ["C", 1.0, 0.5, 0.3667], ["C", 0.1667, 0.8333, 0.3667], ["C", 0.0, 0.0, 0.3667], ["C", 0.1667, 0.3333, 0.3667], ["C", 0.3333, 0.6667, 0.3667], ["C", 0.3333, 0.1667, 0.3667], ["C", 0.5, 0.5, 0.3667], ["C", 0.6667, 0.8333, 0.3667], ["C", 0.5, 1.0, 0.3667], ["C", 0.6667, 0.3333, 0.3667], ["C", 0.8333, 0.6667, 0.3667], ["C", 0.8333, 0.1667, 0.3667], ["Si", 1.0, 0.5, 0.3306], ["Si", 0.1667, 0.8333, 0.3306], ["Si", 0.0, 0.0, 0.3306], ["Si", 0.1667, 0.3333, 0.3306], ["Si", 0.3333, 0.6667, 0.3306], ["Si", 0.3333, 0.1667, 0.3306], ["Si", 0.5, 0.5, 0.3306], ["Si", 0.6667, 0.8333, 0.3306], ["Si", 0.5, 1.0, 0.3306], ["Si", 0.6667, 0.3333, 0.3306], ["Si", 0.8333, 0.6667, 0.3306], ["Si", 0.8333, 0.1667, 0.3306], ["C", 0.1667, 0.6667, 0.3185], ["C", 0.3333, 0.0, 0.3185], ["C", 0.1667, 0.1667, 0.3185], ["C", 0.3333, 0.5, 0.3185], ["C", 0.5, 0.8333, 0.3185], ["C", 0.5, 0.3333, 0.3185], ["C", 0.6667, 0.6667, 0.3185], ["C", 0.8333, 0.0, 0.3185], ["C", 0.6667, 0.1667, 0.3185], ["C", 0.8333, 0.5, 0.3185], ["C", 0.0, 0.8333, 0.3185], ["C", 0.0, 0.3333, 0.3185], ["H", 0.1667, 0.6667, 0.2981], ["H", 0.3333, 0.0, 0.2981], ["H", 0.1667, 0.1667, 0.2981], ["H", 0.3333, 0.5, 0.2981], ["H", 0.5, 0.8333, 0.2981], ["H", 0.5, 0.3333, 0.2981], ["H", 0.6667, 0.6667, 0.2981], ["H", 0.8333, 0.0, 0.2981], ["H", 0.6667, 0.1667, 0.2981], ["H", 0.8333, 0.5, 0.2981], ["H", 0.0, 0.8333, 0.2981], ["H", 0.0, 0.3333, 0.2981], ["Si", 0.9982, 0.4987, 0.0001], ["Si", 0.1638, 0.83, 0.0001], ["Si", 0.9946, 0.998, 0.9996], ["Si", 0.1717, 0.3399, 0.9981], ["Si", 0.336, 0.6716, 0.0013], ["Si", 0.3362, 0.1644, 0.9988], ["Si", 0.5057, 0.5039, 0.9991], ["Si", 0.6681, 0.8408, 0.9989], ["Si", 0.5005, 0.0017, 0.0003], ["Si", 0.6694, 0.3351, 0.9999], ["Si", 0.8343, 0.6669, 0.9986], ["Si", 0.8355, 0.1707, 0.0013], ["C", 0.1653, 0.6651, 0.0125], ["C", 0.3318, 0.9979, 0.012], ["C", 0.1677, 0.168, 0.0098], ["C", 0.3378, 0.503, 0.0115], ["C", 0.5031, 0.8375, 0.0127], ["C", 0.5007, 0.3341, 0.0114], ["C", 0.67, 0.6726, 0.011], ["C", 0.8325, 0.0027, 0.0126], ["C", 0.6668, 0.1685, 0.0125], ["C", 0.8335, 0.5017, 0.0124], ["C", 0.9989, 0.8334, 0.0118], ["C", 0.0042, 0.3358, 0.0122], ["Si", 0.1661, 0.6663, 0.0481], ["Si", 0.3329, 0.9995, 0.0478], ["Si", 0.1669, 0.1671, 0.047], ["Si", 0.3341, 0.5001, 0.0476], ["Si", 0.5011, 0.8343, 0.0481], ["Si", 0.5, 0.3335, 0.0475], ["Si", 0.6675, 0.668, 0.0473], ["Si", 0.8328, 0.9999, 0.0481], ["Si", 0.6665, 0.167, 0.0481], ["Si", 0.8333, 0.5005, 0.0479], ["Si", 0.9994, 0.833, 0.0477], ["Si", 0.0013, 0.334, 0.0479], ["C", 0.1667, 0.5, 0.0599], ["C", 0.3333, 0.8333, 0.0599], ["C", 0.1667, 1.0, 0.0599], ["C", 0.3333, 0.3333, 0.0599], ["C", 0.5, 0.6667, 0.0599], ["C", 0.5, 0.1667, 0.0599], ["C", 0.6667, 0.5, 0.0599], ["C", 0.8333, 0.8333, 0.0599], ["C", 0.6667, 1.0, 0.0599], ["C", 0.8333, 0.3333, 0.0599], ["C", 0.0, 0.6667, 0.0599], ["C", 0.0, 0.1667, 0.0599], ["Si", 0.1667, 0.5, 0.096], ["Si", 0.3333, 0.8333, 0.096], ["Si", 0.1667, 1.0, 0.096], ["Si", 0.3333, 0.3333, 0.096], ["Si", 0.5, 0.6667, 0.096], ["Si", 0.5, 0.1667, 0.096], ["Si", 0.6667, 0.5, 0.096], ["Si", 0.8333, 0.8333, 0.096], ["Si", 0.6667, 1.0, 0.096], ["Si", 0.8333, 0.3333, 0.096], ["Si", 0.0, 0.6667, 0.096], ["Si", 0.0, 0.1667, 0.096], ["C", 0.1667, 0.6667, 0.1081], ["C", 0.3333, 0.0, 0.1081], ["C", 0.1667, 0.1667, 0.1081], ["C", 0.3333, 0.5, 0.1081], ["C", 0.5, 0.8333, 0.1081], ["C", 0.5, 0.3333, 0.1081], ["C", 0.6667, 0.6667, 0.1081], ["C", 0.8333, 0.0, 0.1081], ["C", 0.6667, 0.1667, 0.1081], ["C", 0.8333, 0.5, 0.1081], ["C", 0.0, 0.8333, 0.1081], ["C", 0.0, 0.3333, 0.1081], ["Si", 0.1667, 0.6667, 0.1441], ["Si", 0.3333, 0.0, 0.1441], ["Si", 0.1667, 0.1667, 0.1441], ["Si", 0.3333, 0.5, 0.1441], ["Si", 0.5, 0.8333, 0.1441], ["Si", 0.5, 0.3333, 0.1441], ["Si", 0.6667, 0.6667, 0.1441], ["Si", 0.8333, 0.0, 0.1441], ["Si", 0.6667, 0.1667, 0.1441], ["Si", 0.8333, 0.5, 0.1441], ["Si", 0.0, 0.8333, 0.1441], ["Si", 0.0, 0.3333, 0.1441], ["C", 1.0, 0.5, 0.156], ["C", 0.1667, 0.8333, 0.156], ["C", 0.0, 0.0, 0.156], ["C", 0.1667, 0.3333, 0.156], ["C", 0.3333, 0.6667, 0.156], ["C", 0.3333, 0.1667, 0.156], ["C", 0.5, 0.5, 0.156], ["C", 0.6667, 0.8333, 0.156], ["C", 0.5, 1.0, 0.156], ["C", 0.6667, 0.3333, 0.156], ["C", 0.8333, 0.6667, 0.156], ["C", 0.8333, 0.1667, 0.156], ["Si", 1.0, 0.5, 0.1921], ["Si", 0.1667, 0.8333, 0.1921], ["Si", 0.0, 0.0, 0.1921], ["Si", 0.1667, 0.3333, 0.1921], ["Si", 0.3333, 0.6667, 0.1921], ["Si", 0.3333, 0.1667, 0.1921], ["Si", 0.5, 0.5, 0.1921], ["Si", 0.6667, 0.8333, 0.1921], ["Si", 0.5, 1.0, 0.1921], ["Si", 0.6667, 0.3333, 0.1921], ["Si", 0.8333, 0.6667, 0.1921], ["Si", 0.8333, 0.1667, 0.1921], ["C", 0.1667, 0.6667, 0.2041], ["C", 0.3333, 0.0, 0.2041], ["C", 0.1667, 0.1667, 0.2041], ["C", 0.3333, 0.5, 0.2041], ["C", 0.5, 0.8333, 0.2041], ["C", 0.5, 0.3333, 0.2041], ["C", 0.6667, 0.6667, 0.2041], ["C", 0.8333, 0.0, 0.2041], ["C", 0.6667, 0.1667, 0.2041], ["C", 0.8333, 0.5, 0.2041], ["C", 0.0, 0.8333, 0.2041], ["C", 0.0, 0.3333, 0.2041], ["H", 0.1667, 0.6667, 0.2245], ["H", 0.3333, 0.0, 0.2245], ["H", 0.1667, 0.1667, 0.2245], ["H", 0.3333, 0.5, 0.2245], ["H", 0.5, 0.8333, 0.2245], ["H", 0.5, 0.3333, 0.2245], ["H", 0.6667, 0.6667, 0.2245], ["H", 0.8333, 0.0, 0.2245], ["H", 0.6667, 0.1667, 0.2245], ["H", 0.8333, 0.5, 0.2245], ["H", 0.0, 0.8333, 0.2245], ["H", 0.0, 0.3333, 0.2245], ["O", 0.9562, 0.9752, 0.9697], ["O", 0.1403, 0.459, 0.6498], ["Nb", 0.995, 0.1563, 0.7225], ["O", 0.3599, 0.9095, 0.5974], ["O", 0.6764, 0.5651, 0.6434], ["O", 0.1575, 0.6324, 0.9291], ["O", 0.4991, 0.0002, 0.9691], ["O", 0.829, 0.1298, 0.9252], ["Nb", 0.0292, 0.6725, 0.9425], ["O", 0.1767, 0.3406, 0.5543], ["O", 0.9877, 0.6614, 0.6494], ["O", 0.6999, 0.3363, 0.6879], ["O", 0.4749, 0.2661, 0.6425], ["O", 0.3021, 0.6333, 0.5562], ["O", 0.0881, 0.0442, 0.8739], ["O", 0.9283, 0.1439, 0.6424], ["O", 0.5133, 0.016, 0.5543], ["O", 0.9503, 0.091, 0.8211], ["O", 0.4901, 0.674, 0.8772], ["O", 0.1874, 0.3646, 0.9674], ["O", 0.3456, 0.6924, 0.9709], ["O", 0.8965, 0.8501, 0.6438], ["O", 0.6765, 0.3341, 0.9688], ["Nb", 0.8538, 0.6622, 0.6271], ["Nb", 0.6518, 0.7526, 0.8928], ["O", 0.723, 0.7073, 0.6018], ["O", 0.5992, 0.934, 0.6048], ["O", 0.0395, 0.5508, 0.6922], ["O", 0.8754, 0.8882, 0.9132], ["O", 0.3856, 0.4565, 0.6454], ["Nb", 0.3249, 0.4646, 0.5791], ["O", 0.451, 0.4226, 0.6004], ["O", 0.2044, 0.3016, 0.7903], ["Nb", 0.4329, 0.8543, 0.6305], ["O", 0.222, 0.7147, 0.6252], ["O", 0.358, 0.1667, 0.5533], ["O", 0.639, 0.8718, 0.92], ["O", 0.8197, 0.173, 0.5526], ["O", 0.3939, 0.6275, 0.6012], ["In", 0.0103, 0.5557, 0.7739], ["O", 0.9741, 0.4963, 0.554], ["O", 0.3045, 0.0833, 0.9151], ["O", 0.5993, 0.2138, 0.5943], ["O", 0.0665, 0.1163, 0.9306], ["O", 0.6427, 0.1907, 0.9273], ["O", 0.1674, 0.2971, 0.7193], ["Nb", 0.2113, 0.4617, 0.934], ["O", 0.3507, 0.1493, 0.9682], ["Nb", 0.4519, 0.1191, 0.9396], ["O", 0.8484, 0.4724, 0.7372], ["O", 0.2521, 0.3741, 0.9113], ["O", 0.9954, 0.976, 0.553], ["O", 0.5131, 0.0274, 0.6463], ["O", 0.9561, 0.3309, 0.7845], ["In", 0.1796, 0.701, 0.5838], ["O", 0.8318, 0.6525, 0.9674], ["O", 0.9551, 0.0199, 0.6943], ["O", 0.0052, 0.3761, 0.9253], ["O", 0.6878, 0.3508, 0.5526], ["Nb", 0.1054, 0.0094, 0.9087], ["O", 0.4745, 0.5041, 0.5538], ["O", 0.7766, 0.8466, 0.8638], ["O", 0.5291, 0.5104, 0.9682], ["O", 0.1448, 0.8083, 0.9693], ["O", 0.2928, 0.1237, 0.6022], ["Nb", 0.8201, 0.3745, 0.5798], ["O", 0.9855, 0.4902, 0.9692], ["Nb", 0.8496, 0.9895, 0.9397], ["O", 0.8595, 0.35, 0.6416], ["O", 0.9679, 0.0895, 0.7564], ["Nb", 0.9835, 0.029, 0.6585], ["Nb", 0.4229, 0.0898, 0.5809], ["O", 0.8358, 0.4941, 0.9306], ["Nb", 0.3234, 0.2623, 0.6271], ["O", 0.659, 0.6063, 0.9138], ["In", 0.6481, 0.2478, 0.6518], ["Nb", 0.6542, 0.4979, 0.942], ["Nb", 0.953, 0.9614, 0.8456], ["Nb", 0.0194, 0.2028, 0.7888], ["O", 0.8055, 0.4995, 0.6019], ["O", 0.4009, 0.6407, 0.9283], ["O", 0.6927, 0.8617, 0.5553], ["Nb", 0.5274, 0.5987, 0.6265], ["O", 0.1767, 0.8331, 0.5546], ["O", 0.8402, 0.2212, 0.5978], ["O", 0.405, 0.9212, 0.9265], ["O", 0.3249, 0.773, 0.6682], ["O", 0.8726, 0.2327, 0.7152], ["Nb", 0.4756, 0.8195, 0.9436], ["Nb", 0.864, 0.4037, 0.7076], ["O", 0.8312, 0.6776, 0.5527], ["O", 0.1789, 0.3246, 0.6069], ["Nb", 0.1457, 0.6299, 0.6605], ["O", 0.5399, 0.7617, 0.6426], ["O", 0.8394, 0.1796, 0.9704], ["Nb", 0.0078, 0.3397, 0.6238], ["O", 0.8779, 0.9921, 0.5943], ["O", 0.0379, 0.4811, 0.5984], ["O", 0.9992, 0.7853, 0.5984], ["O", 0.1784, 0.1289, 0.6518], ["Nb", 0.7378, 0.0232, 0.5811], ["O", 0.5139, 0.3271, 0.9302], ["Nb", 0.881, 0.8247, 0.5779], ["O", 0.9922, 0.8456, 0.8297], ["O", 0.6645, 0.8611, 0.9673], ["O", 0.0593, 0.8151, 0.919], ["Nb", 0.8326, 0.3022, 0.9424]]}, "structure_after_r2scan": {"lattice_angstrom": [[9.228, 5.328, 0.0], [-9.228, 5.328, 0.0], [0.0, 0.0, 52.434]], "sites_fractional": [["Si", 0.9962, 0.4982, 0.5226], ["Si", 0.1682, 0.8316, 0.5235], ["Si", 0.0022, 0.9974, 0.5222], ["Si", 0.1682, 0.3339, 0.5236], ["Si", 0.3283, 0.6608, 0.5248], ["Si", 0.3378, 0.1655, 0.5232], ["Si", 0.4966, 0.5005, 0.5231], ["Si", 0.671, 0.8381, 0.524], ["Si", 0.5009, 0.0017, 0.5225], ["Si", 0.6689, 0.336, 0.5217], ["Si", 0.8344, 0.6677, 0.5215], ["Si", 0.8313, 0.1672, 0.5215], ["C", 0.1653, 0.6637, 0.5113], ["C", 0.3329, 0.998, 0.5104], ["C", 0.1689, 0.1666, 0.5117], ["C", 0.3315, 0.4995, 0.5105], ["C", 0.4988, 0.8307, 0.5125], ["C", 0.5007, 0.3354, 0.511], ["C", 0.6655, 0.668, 0.5116], ["C", 0.8353, 0.0011, 0.5105], ["C", 0.6656, 0.1674, 0.5096], ["C", 0.8335, 0.5015, 0.5098], ["C", 0.0019, 0.8319, 0.51], ["C", 0.0006, 0.3331, 0.511], ["Si", 0.1668, 0.6663, 0.4752], ["Si", 0.3332, 0.9997, 0.4749], ["Si", 0.1675, 0.167, 0.4752], ["Si", 0.333, 0.5004, 0.4749], ["Si", 0.4996, 0.8324, 0.4756], ["Si", 0.5002, 0.334, 0.4749], ["Si", 0.6662, 0.6672, 0.4751], ["Si", 0.8337, 0.0002, 0.4747], ["Si", 0.6664, 0.1669, 0.4743], ["Si", 0.8338, 0.5006, 0.4743], ["Si", 0.001, 0.8333, 0.4746], ["Si", 0.0008, 0.3337, 0.4749], ["C", 0.1667, 0.5, 0.4627], ["C", 0.3333, 0.8333, 0.4627], ["C", 0.1667, 1.0, 0.4627], ["C", 0.3333, 0.3333, 0.4627], ["C", 0.5, 0.6667, 0.4627], ["C", 0.5, 0.1667, 0.4627], ["C", 0.6667, 0.5, 0.4627], ["C", 0.8333, 0.8333, 0.4627], ["C", 0.6667, 1.0, 0.4627], ["C", 0.8333, 0.3333, 0.4627], ["C", 0.0, 0.6667, 0.4627], ["C", 0.0, 0.1667, 0.4627], ["Si", 0.1667, 0.5, 0.4266], ["Si", 0.3333, 0.8333, 0.4266], ["Si", 0.1667, 1.0, 0.4266], ["Si", 0.3333, 0.3333, 0.4266], ["Si", 0.5, 0.6667, 0.4266], ["Si", 0.5, 0.1667, 0.4266], ["Si", 0.6667, 0.5, 0.4266], ["Si", 0.8333, 0.8333, 0.4266], ["Si", 0.6667, 1.0, 0.4266], ["Si", 0.8333, 0.3333, 0.4266], ["Si", 0.0, 0.6667, 0.4266], ["Si", 0.0, 0.1667, 0.4266], ["C", 0.1667, 0.6667, 0.4146], ["C", 0.3333, 0.0, 0.4146], ["C", 0.1667, 0.1667, 0.4146], ["C", 0.3333, 0.5, 0.4146], ["C", 0.5, 0.8333, 0.4146], ["C", 0.5, 0.3333, 0.4146], ["C", 0.6667, 0.6667, 0.4146], ["C", 0.8333, 0.0, 0.4146], ["C", 0.6667, 0.1667, 0.4146], ["C", 0.8333, 0.5, 0.4146], ["C", 0.0, 0.8333, 0.4146], ["C", 0.0, 0.3333, 0.4146], ["Si", 0.1667, 0.6667, 0.3786], ["Si", 0.3333, 0.0, 0.3786], ["Si", 0.1667, 0.1667, 0.3786], ["Si", 0.3333, 0.5, 0.3786], ["Si", 0.5, 0.8333, 0.3786], ["Si", 0.5, 0.3333, 0.3786], ["Si", 0.6667, 0.6667, 0.3786], ["Si", 0.8333, 0.0, 0.3786], ["Si", 0.6667, 0.1667, 0.3786], ["Si", 0.8333, 0.5, 0.3786], ["Si", 0.0, 0.8333, 0.3786], ["Si", 0.0, 0.3333, 0.3786], ["C", 1.0, 0.5, 0.3667], ["C", 0.1667, 0.8333, 0.3667], ["C", 0.0, 0.0, 0.3667], ["C", 0.1667, 0.3333, 0.3667], ["C", 0.3333, 0.6667, 0.3667], ["C", 0.3333, 0.1667, 0.3667], ["C", 0.5, 0.5, 0.3667], ["C", 0.6667, 0.8333, 0.3667], ["C", 0.5, 1.0, 0.3667], ["C", 0.6667, 0.3333, 0.3667], ["C", 0.8333, 0.6667, 0.3667], ["C", 0.8333, 0.1667, 0.3667], ["Si", 1.0, 0.5, 0.3306], ["Si", 0.1667, 0.8333, 0.3306], ["Si", 0.0, 0.0, 0.3306], ["Si", 0.1667, 0.3333, 0.3306], ["Si", 0.3333, 0.6667, 0.3306], ["Si", 0.3333, 0.1667, 0.3306], ["Si", 0.5, 0.5, 0.3306], ["Si", 0.6667, 0.8333, 0.3306], ["Si", 0.5, 1.0, 0.3306], ["Si", 0.6667, 0.3333, 0.3306], ["Si", 0.8333, 0.6667, 0.3306], ["Si", 0.8333, 0.1667, 0.3306], ["C", 0.1667, 0.6667, 0.3185], ["C", 0.3333, 0.0, 0.3185], ["C", 0.1667, 0.1667, 0.3185], ["C", 0.3333, 0.5, 0.3185], ["C", 0.5, 0.8333, 0.3185], ["C", 0.5, 0.3333, 0.3185], ["C", 0.6667, 0.6667, 0.3185], ["C", 0.8333, 0.0, 0.3185], ["C", 0.6667, 0.1667, 0.3185], ["C", 0.8333, 0.5, 0.3185], ["C", 0.0, 0.8333, 0.3185], ["C", 0.0, 0.3333, 0.3185], ["H", 0.1667, 0.6667, 0.2981], ["H", 0.3333, 0.0, 0.2981], ["H", 0.1667, 0.1667, 0.2981], ["H", 0.3333, 0.5, 0.2981], ["H", 0.5, 0.8333, 0.2981], ["H", 0.5, 0.3333, 0.2981], ["H", 0.6667, 0.6667, 0.2981], ["H", 0.8333, 0.0, 0.2981], ["H", 0.6667, 0.1667, 0.2981], ["H", 0.8333, 0.5, 0.2981], ["H", 0.0, 0.8333, 0.2981], ["H", 0.0, 0.3333, 0.2981], ["Si", 0.9978, 0.4975, 0.0002], ["Si", 0.1628, 0.8287, 0.9999], ["Si", 0.9938, 0.997, 0.9991], ["Si", 0.1707, 0.3384, 0.9981], ["Si", 0.3348, 0.6699, 0.001], ["Si", 0.3351, 0.1633, 0.9987], ["Si", 0.5045, 0.5023, 0.9992], ["Si", 0.667, 0.8392, 0.9988], ["Si", 0.4995, 0.0004, 0.0001], ["Si", 0.6686, 0.3339, 0.0], ["Si", 0.8337, 0.6658, 0.9985], ["Si", 0.8347, 0.1694, 0.0013], ["C", 0.1644, 0.6637, 0.0124], ["C", 0.3304, 0.9961, 0.0119], ["C", 0.1661, 0.166, 0.0098], ["C", 0.3363, 0.5011, 0.0115], ["C", 0.5012, 0.8354, 0.0125], ["C", 0.4993, 0.3322, 0.0115], ["C", 0.6686, 0.6707, 0.011], ["C", 0.8313, 0.0011, 0.0124], ["C", 0.6654, 0.1665, 0.0124], ["C", 0.8324, 0.5001, 0.0124], ["C", 0.9979, 0.8323, 0.0116], ["C", 0.0028, 0.3339, 0.0122], ["Si", 0.1663, 0.6663, 0.048], ["Si", 0.3329, 0.9994, 0.0477], ["Si", 0.1669, 0.1669, 0.0469], ["Si", 0.3342, 0.5002, 0.0475], ["Si", 0.5011, 0.8343, 0.048], ["Si", 0.5001, 0.3334, 0.0475], ["Si", 0.6677, 0.6682, 0.0473], ["Si", 0.833, 0.0001, 0.048], ["Si", 0.6665, 0.1669, 0.048], ["Si", 0.8335, 0.5006, 0.0479], ["Si", 0.9996, 0.8332, 0.0475], ["Si", 0.0014, 0.334, 0.0479], ["C", 0.1667, 0.5, 0.0599], ["C", 0.3333, 0.8333, 0.0599], ["C", 0.1667, 1.0, 0.0599], ["C", 0.3333, 0.3333, 0.0599], ["C", 0.5, 0.6667, 0.0599], ["C", 0.5, 0.1667, 0.0599], ["C", 0.6667, 0.5, 0.0599], ["C", 0.8333, 0.8333, 0.0599], ["C", 0.6667, 1.0, 0.0599], ["C", 0.8333, 0.3333, 0.0599], ["C", 0.0, 0.6667, 0.0599], ["C", 0.0, 0.1667, 0.0599], ["Si", 0.1667, 0.5, 0.096], ["Si", 0.3333, 0.8333, 0.096], ["Si", 0.1667, 1.0, 0.096], ["Si", 0.3333, 0.3333, 0.096], ["Si", 0.5, 0.6667, 0.096], ["Si", 0.5, 0.1667, 0.096], ["Si", 0.6667, 0.5, 0.096], ["Si", 0.8333, 0.8333, 0.096], ["Si", 0.6667, 1.0, 0.096], ["Si", 0.8333, 0.3333, 0.096], ["Si", 0.0, 0.6667, 0.096], ["Si", 0.0, 0.1667, 0.096], ["C", 0.1667, 0.6667, 0.1081], ["C", 0.3333, 0.0, 0.1081], ["C", 0.1667, 0.1667, 0.1081], ["C", 0.3333, 0.5, 0.1081], ["C", 0.5, 0.8333, 0.1081], ["C", 0.5, 0.3333, 0.1081], ["C", 0.6667, 0.6667, 0.1081], ["C", 0.8333, 0.0, 0.1081], ["C", 0.6667, 0.1667, 0.1081], ["C", 0.8333, 0.5, 0.1081], ["C", 0.0, 0.8333, 0.1081], ["C", 0.0, 0.3333, 0.1081], ["Si", 0.1667, 0.6667, 0.1441], ["Si", 0.3333, 0.0, 0.1441], ["Si", 0.1667, 0.1667, 0.1441], ["Si", 0.3333, 0.5, 0.1441], ["Si", 0.5, 0.8333, 0.1441], ["Si", 0.5, 0.3333, 0.1441], ["Si", 0.6667, 0.6667, 0.1441], ["Si", 0.8333, 0.0, 0.1441], ["Si", 0.6667, 0.1667, 0.1441], ["Si", 0.8333, 0.5, 0.1441], ["Si", 0.0, 0.8333, 0.1441], ["Si", 0.0, 0.3333, 0.1441], ["C", 1.0, 0.5, 0.156], ["C", 0.1667, 0.8333, 0.156], ["C", 0.0, 0.0, 0.156], ["C", 0.1667, 0.3333, 0.156], ["C", 0.3333, 0.6667, 0.156], ["C", 0.3333, 0.1667, 0.156], ["C", 0.5, 0.5, 0.156], ["C", 0.6667, 0.8333, 0.156], ["C", 0.5, 1.0, 0.156], ["C", 0.6667, 0.3333, 0.156], ["C", 0.8333, 0.6667, 0.156], ["C", 0.8333, 0.1667, 0.156], ["Si", 1.0, 0.5, 0.1921], ["Si", 0.1667, 0.8333, 0.1921], ["Si", 0.0, 0.0, 0.1921], ["Si", 0.1667, 0.3333, 0.1921], ["Si", 0.3333, 0.6667, 0.1921], ["Si", 0.3333, 0.1667, 0.1921], ["Si", 0.5, 0.5, 0.1921], ["Si", 0.6667, 0.8333, 0.1921], ["Si", 0.5, 1.0, 0.1921], ["Si", 0.6667, 0.3333, 0.1921], ["Si", 0.8333, 0.6667, 0.1921], ["Si", 0.8333, 0.1667, 0.1921], ["C", 0.1667, 0.6667, 0.2041], ["C", 0.3333, 0.0, 0.2041], ["C", 0.1667, 0.1667, 0.2041], ["C", 0.3333, 0.5, 0.2041], ["C", 0.5, 0.8333, 0.2041], ["C", 0.5, 0.3333, 0.2041], ["C", 0.6667, 0.6667, 0.2041], ["C", 0.8333, 0.0, 0.2041], ["C", 0.6667, 0.1667, 0.2041], ["C", 0.8333, 0.5, 0.2041], ["C", 0.0, 0.8333, 0.2041], ["C", 0.0, 0.3333, 0.2041], ["H", 0.1667, 0.6667, 0.2245], ["H", 0.3333, 0.0, 0.2245], ["H", 0.1667, 0.1667, 0.2245], ["H", 0.3333, 0.5, 0.2245], ["H", 0.5, 0.8333, 0.2245], ["H", 0.5, 0.3333, 0.2245], ["H", 0.6667, 0.6667, 0.2245], ["H", 0.8333, 0.0, 0.2245], ["H", 0.6667, 0.1667, 0.2245], ["H", 0.8333, 0.5, 0.2245], ["H", 0.0, 0.8333, 0.2245], ["H", 0.0, 0.3333, 0.2245], ["O", 0.9549, 0.9726, 0.9692], ["O", 0.1569, 0.4608, 0.6505], ["Nb", 0.0254, 0.1247, 0.7234], ["O", 0.3723, 0.9119, 0.597], ["O", 0.6988, 0.5716, 0.6431], ["O", 0.1566, 0.6283, 0.9288], ["O", 0.497, 0.9973, 0.9688], ["O", 0.8214, 0.1223, 0.9249], ["Nb", 0.0262, 0.6645, 0.943], ["O", 0.1811, 0.3436, 0.5547], ["O", 0.0043, 0.6568, 0.6502], ["O", 0.7542, 0.3082, 0.6902], ["O", 0.5064, 0.2759, 0.6439], ["O", 0.3075, 0.6359, 0.5563], ["O", 0.0817, 0.019, 0.8724], ["O", 0.948, 0.1471, 0.6415], ["O", 0.5094, 0.0141, 0.5534], ["O", 0.9343, 0.0411, 0.8184], ["O", 0.4832, 0.6649, 0.8772], ["O", 0.1825, 0.3581, 0.9673], ["O", 0.3414, 0.686, 0.9706], ["O", 0.9259, 0.8548, 0.6414], ["O", 0.6752, 0.3326, 0.9689], ["Nb", 0.8774, 0.6604, 0.6273], ["Nb", 0.6437, 0.74, 0.8931], ["O", 0.7418, 0.7075, 0.6009], ["O", 0.618, 0.9463, 0.6045], ["O", 0.0655, 0.5683, 0.6938], ["O", 0.8702, 0.8815, 0.9122], ["O", 0.4121, 0.465, 0.6458], ["Nb", 0.3309, 0.468, 0.5794], ["O", 0.4675, 0.4295, 0.6004], ["O", 0.1032, 0.3088, 0.7866], ["Nb", 0.4538, 0.8565, 0.6305], ["O", 0.2422, 0.7272, 0.6269], ["O", 0.3596, 0.1636, 0.5538], ["O", 0.6364, 0.8656, 0.9195], ["O", 0.8179, 0.1702, 0.5524], ["O", 0.4106, 0.6348, 0.6012], ["In", 0.9079, 0.4392, 0.7808], ["O", 0.9744, 0.4864, 0.5538], ["O", 0.2955, 0.0721, 0.9156], ["O", 0.6176, 0.2123, 0.5938], ["O", 0.0614, 0.11, 0.9291], ["O", 0.6379, 0.1862, 0.9275], ["O", 0.2064, 0.192, 0.7261], ["Nb", 0.2091, 0.4598, 0.9344], ["O", 0.3483, 0.146, 0.9682], ["Nb", 0.4465, 0.1127, 0.9396], ["O", 0.8795, 0.4438, 0.7413], ["O", 0.2453, 0.3718, 0.9112], ["O", 0.9985, 0.9765, 0.5528], ["O", 0.5282, 0.0267, 0.6469], ["O", 0.8129, 0.2101, 0.7864], ["In", 0.1933, 0.7098, 0.5839], ["O", 0.8306, 0.6492, 0.9673], ["O", 0.9631, 0.009, 0.6926], ["O", 0.0003, 0.3698, 0.9256], ["O", 0.6856, 0.347, 0.5526], ["Nb", 0.0971, 0.9965, 0.9081], ["O", 0.4775, 0.5028, 0.5541], ["O", 0.7691, 0.8188, 0.8633], ["O", 0.5262, 0.5062, 0.9684], ["O", 0.1436, 0.8045, 0.9692], ["O", 0.3192, 0.134, 0.6035], ["Nb", 0.8228, 0.3678, 0.5786], ["O", 0.985, 0.4878, 0.9693], ["Nb", 0.8474, 0.985, 0.939], ["O", 0.8774, 0.354, 0.6395], ["O", 0.935, 0.0497, 0.7555], ["Nb", 0.0028, 0.0309, 0.657], ["Nb", 0.4369, 0.0927, 0.5806], ["O", 0.8324, 0.4877, 0.9307], ["Nb", 0.353, 0.2725, 0.6288], ["O", 0.6546, 0.5985, 0.9147], ["In", 0.6734, 0.245, 0.6534], ["Nb", 0.6498, 0.4894, 0.9427], ["Nb", 0.9437, 0.923, 0.8452], ["Nb", 0.9433, 0.145, 0.7878], ["O", 0.8282, 0.5012, 0.6012], ["O", 0.4015, 0.6345, 0.9283], ["O", 0.6957, 0.8635, 0.5554], ["Nb", 0.5506, 0.6038, 0.6251], ["O", 0.1734, 0.8293, 0.5543], ["O", 0.8677, 0.2291, 0.5962], ["O", 0.4027, 0.915, 0.9262], ["O", 0.3559, 0.7667, 0.6688], ["O", 0.9953, 0.2805, 0.7148], ["Nb", 0.4737, 0.8142, 0.9434], ["Nb", 0.9179, 0.4037, 0.7095], ["O", 0.8383, 0.6759, 0.5527], ["O", 0.1989, 0.3265, 0.6076], ["Nb", 0.173, 0.635, 0.661], ["O", 0.5676, 0.7691, 0.6411], ["O", 0.8369, 0.1773, 0.9704], ["Nb", 0.0294, 0.3457, 0.6226], ["O", 0.8944, 0.9888, 0.5949], ["O", 0.0773, 0.4942, 0.5986], ["O", 0.0222, 0.7835, 0.598], ["O", 0.2001, 0.1384, 0.6521], ["Nb", 0.7589, 0.0236, 0.581], ["O", 0.508, 0.3199, 0.9303], ["Nb", 0.9008, 0.8221, 0.578], ["O", 0.9793, 0.7994, 0.8311], ["O", 0.661, 0.857, 0.9672], ["O", 0.0496, 0.8052, 0.9195], ["Nb", 0.8289, 0.2971, 0.9425]]}, "definitions": "The barrier for holes is the channel's valence edge less the insulator's, and that for electrons is the insulator's conduction edge less the channel's. By our own rule, the glass's valence edge passes over one filled level for every 20 anions, which in oxides usually puts it 0.2 to 0.7 eV under the highest, and with nitrogen can put it further. Its conduction edge passes over up to as many empty levels that are spread over fewer than ten atoms.", "run_times": ["r²SCAN and HSE06 on the channel's crystal (8 atoms): 8 s on 16 vCPUs (Intel Xeon).", "melt, quench and vibrations of the glass with PET-MAD, 6 runs (102 atoms): 1,873 to 2,025 s each on 4 vCPUs (AMD EPYC).", "r²SCAN relaxation of the glass in the DFT code, 6 runs (102 atoms): 203 to 1,631 s each on 16 vCPUs (Intel Xeon).", "levels of the glass in the DFT code, once with HSE06 and twice with dielectric-dependent PBE0, 6 runs (102 atoms): 338 to 811 s each on 16 vCPUs (AMD EPYC, Intel Xeon).", "melt and quench of the insulator on the channel with PET-MAD, 10 runs (275 atoms): 1,117 to 1,747 s each on 16 vCPUs (AMD EPYC, Intel Xeon).", "r²SCAN relaxation of the stack in the DFT code, 10 runs (371 atoms): 229 to 821 s each on 16 vCPUs (AMD EPYC, Intel Xeon)."]}